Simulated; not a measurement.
{"formula": "PbCrO4", "space_group": "P2_1/c", "property": "the elastic constants, and the bulk, shear and Young's moduli, in HSE06", "method": {"name": "small strains in HSE06, starting from the crystal as relaxed in HSE06", "program": "dft", "run_in": "HSE06", "as_run": ["The DFT code strained the relaxed crystal in HSE06. Its stresses are corrected for a coarse k-mesh by runs of r²SCAN."], "in_general": "The crystal is relaxed in HSE06, with D3 dispersion if its ground state is in HSE06+D3 or has layers, chains or molecules, and strained slightly along each independent direction, in its magnetic order. Each cell's atoms are relaxed on a coarse k-mesh, and r²SCAN's change of stress on a fine one corrects for that, except in magnetic, correlated or nearly gapless insulators. The moduli are Hill's means at 0 K. The DFT code relaxes the crystal and each strained cell's atoms, and gives the stresses. Our own scripts combine them and fit the constants."}, "notes": ["The DFT code strained the relaxed crystal in HSE06. Its stresses are corrected for a coarse k-mesh by runs of r²SCAN."], "caution": "Some of these results are doubtful; see the notes after them.", "values": {"bulk_modulus_in_HSE06_in_GPa": 32, "shear_modulus_in_HSE06_in_GPa": 16, "Young's_modulus_in_HSE06_in_GPa": 41}, "structure": {"cell": {"a": 6.844, "b": 7.512, "c": 8.826, "beta": 126.51}, "sites": [["Pb", "4e", 0.1931, 0.1308, 0.2928], ["Cr", "4e", 0.3179, 0.6627, 0.2025], ["O", "4e", 0.1494, 0.6594, 0.6316], ["O", "4e", 0.187, 0.5107, 0.2436], ["O", "4e", 0.3521, 0.5963, 0.0406], ["O", "4e", 0.4108, 0.2054, 0.1136]], "relaxed_in": "HSE06", "starting_structure": "a measured one from the Crystallography Open Database"}, "notes_on_the_results": {"notes": ["Elastic constants in GPa (atoms relaxed under strains of about 1%, x along a and y in the plane of a and b): C₁₁ = 81.4, C₁₂ = 9.3, C₁₃ = 21.1, C₂₂ = 57.4, C₂₃ = 29.1, C₃₃ = 36.5, C₄₄ = 23.8, C₅₅ = 14.3, C₆₆ = 16.0, C₁₅ = 0.9, C₂₅ = −7.2, C₃₅ = −1.9, C₄₆ = −7.1.", "A polycrystal, by Hill's mean: bulk modulus 31.8 GPa, shear modulus 15.9 GPa, Young's modulus 40.8 GPa, Poisson's ratio 0.29. The crystal is so anisotropic that the mean is only a rough guide, since Reuss's and Voigt's bounds put the shear modulus between 13.2 and 18.5 GPa.", "Held at HSE06's lattice and not its own, and with its atoms relaxed, r²SCAN gives a bulk modulus of 33.4 GPa and a shear modulus of 17.4 GPa."]}, "run_times": {"this_calculation": ["r²SCAN relaxation in a fixed cell for the elastic constants, 9 runs (24 atoms, 60 k-points): from 46 s (8 steps) to 87 s (7 steps) on 16 vCPUs (AMD EPYC), summing to 9.5 min.", "HSE06 relaxation in a fixed cell for the elastic constants, 8 runs (24 atoms, 20 k-points): from 4.6 min (5 steps) to 31 min (6 steps) on 16 vCPUs, summing to 98 min.", "r²SCAN single point for the elastic constants, 12 runs (24 atoms): from 9 s (20 k-points) to 20 s (60 k-points) on 4 vCPUs (AMD EPYC), summing to 2.8 min.", "r²SCAN single point for the elastic constants, 4 runs (24 atoms, 60 k-points): 8 to 20 s each on 16 vCPUs (AMD EPYC), summing to 56 s.", "Together these used 29 vCPU-hours."]}}